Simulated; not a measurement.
{"formula": "Cu2O", "space_group": "Pn-3m", "property": "a dopant's or impurity's charge states, levels and formation energy", "of": {"defect": "Ca on Cu's site"}, "series": ["Guests on Cu's site in Cu2O (Pn-3m)", "Ca on Cu's site in different crystals"], "results": {"r²SCAN": {"method": {"name": "r²SCAN supercell at one k-point, searched from several starting structures in PBEsol, corrected for its size, and set against HSE06's band edges, with the energies of the states that are stable or nearly so from a larger supercell of 120 atoms", "program": "VASP 6.6.1 for the supercells and the alignment of the band edges, and our DFT code for the host's permittivities, gap in HSE06 and competing phases, with our own scripts for the search, the relaxations and the size correction", "known_error": "As it's run here, 16 levels of single donors were 0.12 eV from measured ones on average, or 39% of their mean depth. It gave no value for 4 more, which may be the harder ones. The tests of the method as it's run here weren't blind: the calculation, and our rules for which values count, were refined after results on those cases had been seen, though nothing was fitted to them. With earlier builds and no larger supercell, a blind test missed our pass mark on 20 donors, whose depths were 0.15 eV from measured ones on average (75% of the mean depth). Formation energies were checked only for 8 interstitial 3d metals in Si, and were 0.43 eV (16%) from measured ones on average, and mostly too low.", "formation_energies": "They are VASP's, all raised by 0.06 eV, which is our DFT code's difference from it on single points at a charge of +1, each with its own elements. That is because VASP's PAW files here are lighter."}, "values": {"host_band_gap_in_HSE06_eV": 2.03, "stable_charges": [1, 0], "further_charges_may_be_stable": true, "transition_levels": [{"charges": "+1/0", "rests_on": "a hydrogen-like model with r²SCAN's band mass", "above_valence_band_eV": 1.88, "below_conduction_band_eV": 0.15, "kind": "shallow donor"}], "formation_energy_with_fermi_level_at_valence_band_top_eV": {"+1": 0.9, "0": 2.78}, "formation_energy_with_fermi_level_in_mid_gap_eV": 1.91, "growth_for_these_energies": {"favours_the_defect": "most", "chemical_potentials_from_elements_at_0_K_eV": {"Ca": -4.92, "Cu": 0.0}, "in_equilibrium_with": ["the phases into which the crystal would decompose, in its place", "solid CuO from the Materials Project", "solid CaCu₃O₄ from the Materials Project"]}}, "bader_charges": {"method": "Bader's partition of r²SCAN's density in our DFT code, on VASP's structures and spins, in units of e. They are usually much smaller than formal charges.", "by_the_cell's_charge": {"+1": {"guest": 1.53, "atom_that_it_replaces": 0.57, "nearest_neighbours": [{"element": "O", "count": 4, "mean_charge": -1.19, "in_the_perfect_crystal": -1.15}]}}}, "second_code": {"method": "Our DFT code repeated the stable states in r²SCAN as single points on VASP's structures and spins, with its own PAW files and its own energies of the elements. It then searched each for a lower electronic state, with the spin free and the atoms held. The structures, the band edges, any change in a larger supercell and any hydrogen-like estimate are taken from the first calculation, so those aren't checked.", "formation_energy_from_the_elements_in_mid_gap": {"VASP_eV": -3.07, "dft_eV": -3.01, "difference_as_percent": 2.0}, "search_by_charge": {"+1": "It found no state more than 0.05 eV lower."}}}, "HSE06": {"method": {"name": "HSE06 supercell at one k-point, with the atoms relaxed from where r²SCAN left them after a search in PBEsol, and corrected for its size, with r²SCAN's changes of energy in a larger supercell of 120 atoms", "program": "Our DFT code, after the semilocal runs in VASP 6.6.1, with our own scripts for the search, the relaxations and the size correction", "known_error": "As it's run here, 19 levels of single donors were 0.10 eV from measured ones on average, or 32% of their mean depth. It gave no value for 1 more, which may be the harder ones. The tests of the method as it's run here weren't blind: the calculation, and our rules for which values count, were refined after results on those cases had been seen, though nothing was fitted to them. With an earlier build of VASP, no larger supercell and the atoms held, a blind test missed our pass mark on 20 donors, whose depths were 0.13 eV from measured ones on average (59% of the mean depth)."}, "values": {"host_band_gap_eV": 2.03, "stable_charges": [1, 0], "further_charges_may_be_stable": true, "transition_levels": [{"charges": "+1/0", "above_valence_band_eV": 1.69, "below_conduction_band_eV": 0.34, "doubt": "One of its states may have a widely spread carrier, so it is less sure"}]}}, "DD-RSH-CAM": {"method": {"name": "DD-RSH-CAM supercell at one k-point, with the atoms relaxed from where r²SCAN left them after a search in PBEsol, and corrected for its size, with r²SCAN's changes of energy in a larger supercell of 120 atoms", "program": "Our DFT code, after the semilocal runs in VASP 6.6.1, with our own scripts for the search, the relaxations and the size correction", "known_error": "As it's run here, 20 levels of single donors were 0.15 eV from measured ones on average, or 50% of their mean depth, and mostly too deep. The tests of the method as it's run here weren't blind: the calculation, and our rules for which values count, were refined after results on those cases had been seen, though nothing was fitted to them. With an earlier build of VASP, no larger supercell and the atoms held, a blind test missed our pass mark on 17 donors, whose depths were 0.19 eV from measured ones on average (79% of the mean depth)."}, "values": {"host_band_gap_eV": 2.34, "stable_charges": [1, 0], "further_charges_may_be_stable": true, "transition_levels": [{"charges": "+1/0", "above_valence_band_eV": 1.83, "below_conduction_band_eV": 0.52, "doubt": "One of its states may have a widely spread carrier, so it is less sure"}]}}}, "agreement": "The functionals r²SCAN, HSE06 and DD-RSH-CAM agree that this defect can turn positive (a donor level), and that it is stable at a charge of +1 and 0. A level counts here however deep it is, and needn't dope the crystal. Further charges may be stable in each. The one level that can be compared is (+1/0): r²SCAN, HSE06 and DD-RSH-CAM put it 93%, 83% and 78% of the way up their gaps, and differ by 15% of the gap. In r²SCAN it is taken as shallow, with a hydrogen-like model's depth. These results aren't independent: the hybrids start from r²SCAN's structures and spins, or from each other's, and try no other charge, and r²SCAN takes HSE06's band edges.", "formation_energy_from_the_elements_in_mid_gap": {"about": "The guest comes from its element at 0 K, and any atom that it replaces returns to its own, so no compound limits their chemical potentials. The Fermi level is in the middle of HSE06's gap, and each method has its own lowest charge there. The elements have r²SCAN's structures and magnetic orders in each method, but for weak moments and moves worth under 0.05 eV, and any change that r²SCAN found in a larger supercell is added in each. Unless it's noted otherwise, the r²SCAN and rev-vdW-DF2 values are VASP's, shifted by our DFT code's difference from it on single points in r²SCAN. The HSE06 value comes from the same code and supercells as its levels, with no dispersion forces. The rev-vdW-DF2 value comes from single points in VASP on r²SCAN's structures and spins, at each charge within 0.5 eV of the lowest in r²SCAN. HSE06's and rev-vdW-DF2's formation energies haven't been checked against measurements.", "r²SCAN": {"program": "VASP, shifted towards our DFT code", "charge": 1, "energy_eV": -3.01}, "HSE06": {"program": "our DFT code", "charge": 1, "energy_eV": -2.27, "by_charge_with_fermi_level_at_valence_band_top_eV": {"+1": -3.29, "0": -1.59}}, "rev-vdW-DF2": {"program": "VASP, shifted towards our DFT code", "charge": 1, "energy_eV": -2.95}, "agreement": {"on_the_sign": "they agree", "spread_eV": 0.74, "spread_as_percent_of_the_mean_size": 27}}, "explaining_quantities": {"about": "These are for the first supercell, and the charges that came out stable, except those whose energy is only an estimate. Each functional relaxes from the last one's structure, and stops once it's predicted to gain under 8 meV more (16 in r²SCAN, after its first step), so distances may be a few hundredths of an Å off its own minimum, or still the last one's. One k-point can split bonds that should be equal, by as much as 6% for a soft centre in a narrow gap, and so a splitting of that size doesn't show a real distortion. A guest's move off its site may be false too. Orbitals are Kohn–Sham ones at the supercell's one k-point, which misses the band edges, and count from that functional's own valence-band top with no correction for the cell's charge, so they aren't transition levels. The nearest atoms needn't all be bonded.", "host_band_edges_on_r²SCAN's_structure_with_the_mean_potentials_aligned": {"r²SCAN": {"valence_band_top_eV": 0.0, "conduction_band_bottom_eV": 0.79}, "HSE06": {"valence_band_top_eV": -0.82, "conduction_band_bottom_eV": 1.21}}, "host_static_permittivity_in_r²SCAN_principal_values": [9.2, 9.2, 9.2], "r²SCAN": {"moments_and_shares": "within VASP's atomic spheres", "nearest_atoms_of_the_replaced_atom_Å": {"O": [1.84, 1.84]}, "by_charge": {"+1": {"nearest_atoms_Å": {"O": [2.21, 2.22, 2.39, 2.41]}, "guest_off_its_site_Å": 1.01, "largest_move_of_a_host_atom_Å": 0.92, "the_cell's_moment_μB": 0, "highest_filled_orbital": {"eV": -0.17, "percent_on_the_guest": 0}, "lowest_empty_orbital": {"eV": 0.97, "percent_on_the_guest": 1}}}}, "HSE06": {"moments_and_shares": "Hirshfeld's and Voronoi's, in our DFT code", "nearest_atoms_of_the_replaced_atom_Å": {"O": [1.84, 1.84]}, "by_charge": {"+1": {"nearest_atoms_Å": {"O": [2.19, 2.2, 2.41, 2.43]}, "guest_off_its_site_Å": 1.02, "largest_move_of_a_host_atom_Å": 0.86, "the_cell's_moment_μB": 0, "highest_filled_orbital": {"eV": -0.17, "percent_on_the_guest": 0}, "lowest_empty_orbital": {"eV": 2.17, "percent_on_the_guest": 2}}, "0": {"nearest_atoms_Å": {"O": [2.18, 2.2, 2.36, 2.38]}, "guest_off_its_site_Å": 1.01, "largest_move_of_a_host_atom_Å": 0.88, "the_cell's_moment_μB": 1, "moment_on_the_guest_μB": 0.02, "highest_filled_orbital": {"eV": 1.47, "percent_on_the_guest": 2}, "lowest_empty_orbital": {"eV": 2.23, "percent_on_the_guest": 2}}}}, "DD-RSH-CAM": {"moments_and_shares": "Hirshfeld's and Voronoi's, in our DFT code", "nearest_atoms_of_the_replaced_atom_Å": {"O": [1.84, 1.84]}, "by_charge": {"+1": {"nearest_atoms_Å": {"O": [2.18, 2.19, 2.4, 2.42]}, "guest_off_its_site_Å": 1.05, "largest_move_of_a_host_atom_Å": 0.87, "the_cell's_moment_μB": 0, "highest_filled_orbital": {"eV": -0.11, "percent_on_the_guest": 0}, "lowest_empty_orbital": {"eV": 2.56, "percent_on_the_guest": 2}}, "0": {"nearest_atoms_Å": {"O": [2.18, 2.19, 2.34, 2.37]}, "guest_off_its_site_Å": 1.02, "largest_move_of_a_host_atom_Å": 0.86, "the_cell's_moment_μB": 1, "moment_on_the_guest_μB": 0.0, "highest_filled_orbital": {"eV": 1.61, "percent_on_the_guest": 2}, "lowest_empty_orbital": {"eV": 2.94, "percent_on_the_guest": 2}}}}}, "structure": {"host": {"relaxed_in": "r²SCAN", "relaxed_by": "our DFT code", "origin_choice": 2, "cell": {"a": 4.247}, "sites": [["Cu", "4b", 0, 0, 0], ["O", "2a", 0.25, 0.25, 0.25]], "starting_structure": "a measured one from the Crystallography Open Database"}, "defect_in_r²SCAN": {"supercell_vectors_Å": [[0.0, -4.247, -8.493], [-8.493, 0.0, 4.247], [-4.247, 8.493, 0.0]], "the_16_nearest_atoms_from_the_guest_by_charge_Å": {"+1": [["O", -0.44, -1.19, -1.81], ["O", 1.8, 1.24, 0.36], ["O", -0.37, -1.0, 2.13], ["O", -2.17, 1.0, 0.29], ["Cu", -2.09, 0.0, 2.02], ["Cu", -1.52, 2.39, -0.78], ["Cu", -1.58, -2.35, -0.91], ["Cu", 0.93, 2.38, 1.52], ["Cu", 0.7, -2.43, 1.56], ["Cu", 2.87, 0.15, 1.41], ["Cu", -1.46, -0.13, -2.91], ["Cu", 0.63, -0.02, 3.36], ["Cu", -3.45, 0.04, -0.68], ["Cu", 2.79, -2.21, -0.68], ["Cu", 2.88, 2.18, -0.77], ["Cu", 0.59, -2.22, -2.91]]}}}, "notes": {"on all the methods": ["Charges from +1 to −1 were calculated, in a supercell of 54 atoms whose images lie 9.5 Å apart. There, at one mean-value k-point, away from Γ, VASP relaxed 25 defect structures with PBEsol, and then, with r²SCAN, the best at each charge that the defect held. A relaxation stops, often at its first step in the second functional, once it is predicted to gain under 4 meV more in the first or 8 meV in the second (16 after its first step), and that gain is counted. One that runs out of steps may have up to 50 meV left. The size correction (after Kumagai and Oba) uses a static permittivity of 9.2. Of the structures in PBEsol, 12 began from random distortions, at a charge of +1. Where PBEsol left other forms near the best there, the lowest few were relaxed in r²SCAN too. Last, two in PBEsol began from the best structure of a nearby charge. That stage found no clearly lower state that is counted.", "At a charge of −1 the extra electrons spread widely from each of the search's usual starting structures that settled in PBEsol, whose conduction band lies too low. So three distorted starting structures were relaxed again at a k-point where that band lies 0.52 eV higher. None gave a settled structure with those electrons localised in the gap. A DX centre isn't ruled out.", "Only the nearest neighbours are listed, so longer bonds may be left out.", "Every value leaves out spin–orbit coupling, which in r²SCAN narrows the host's gap by 0.09 eV (11%).", "The host was relaxed with its symmetry kept. On a coarser k-mesh that both codes took, VASP's gap with the supercell's PAW files differs from our DFT code's in HSE06 by +0.007 eV (+0.4%), and in DD-RSH-CAM by +0.018 eV (+0.8%).", "DD-RSH-CAM's share of exact exchange comes from the electronic permittivity in r²SCAN, and wasn't made self-consistent. Fitted to the screening in the random-phase approximation on r²SCAN's bands, its inverse range is 1.37 Å⁻¹.", "The search can still miss a lower structure. In 91 settled defects of a random sample, twelve further random starting structures at each charge that they held lowered the least energy at some Fermi level by over 0.1 eV in 11, in r²SCAN's first supercell. The median of those falls was 0.4 eV (17% of the gap), and the largest 1.9 eV. Counting unstable charges too, 27 of 424 states fell by over 0.1 eV. This record's values include no such further random structures.", "To scale any error here, 0.1 eV is 4.9% of this crystal's gap in HSE06. The tests and other runs of ours that the methods' notes cite mostly used earlier builds of the programs."], "on r²SCAN": ["Aligned by the mean electrostatic potential, HSE06's valence-band top lies 0.82 eV below r²SCAN's, and its conduction-band bottom 0.42 eV above r²SCAN's, whose gap is 0.79 eV with the supercell's settings. Unless it is said below, a deep level stays put while those edges move, so its depth changes by that edge's shift.", "With r²SCAN, VASP also relaxed the states that are stable or nearly so in a larger supercell, of 120 atoms whose images lie 12.7 Å apart, and corrected them likewise. That changed their energies by +0.03 eV at +1. The results include those changes, while the structures are the first cell's. Any other charge takes the change of the nearest one that was repeated. Counting from the valence-band top, the first cell alone gave (+1/0) shallow, about 0.15 eV from the conduction-band bottom by a hydrogen-like model.", "The level (+1/0) is shallow: no deeper state of its electron was found by a search that began in PBEsol, and a hydrogen-like model with a calculated band mass of 0.92 free-electron masses binds it by roughly 0.15 eV.", "At a charge of +1, it has 4 O at 2.21 to 2.41 Å, where Cu had 2 O at 1.84 Å, and lies 1.0 Å off the site, and one Cu atom has moved 0.9 Å away from the defect's site.", "These energies put the crystal 34 meV per atom above its competing phases of other formulas, so it is taken as level with them, which narrows the chemical potentials' range or fixes them.", "With the Fermi level at the valence-band top, the formation energy is 6.05 eV at a charge of −1. By these runs that charge is never stable, and in a larger cell the defect may not keep it.", "O₂ is taken as no richer than at 1000 K and 1 bar, and all else is at 0 K.", "The supercell's shape and volume were held, and the strain around this Ca reaches its images, so the formation energies may be too high or too low.", "The chemical potentials rest on energies at 0 K in r²SCAN, by our DFT code, of the elements, the host and any competing phases, each relaxed within its symmetry and searched for lower magnetic states in small cells. Those phases were picked from lists of known and predicted crystals by earlier calculations and learned potentials' estimates, so one may have been missed. Unmeasured cells that seem to be only the host with a little of the guest weren't counted.", "The potentials depend on a compound of which our lists have no measured structure. If it isn't really so stable, the defect would usually cost less."], "on HSE06": ["Our DFT code then relaxed the perfect cell and four of the defect's structures in HSE06, on the same lattice. The perfect cell's atoms moved by up to 0.01 Å, which gained 0.01 eV, and the defect's structures were given the same moves beforehand. The valence-band top is the perfect cell's highest level, moved by HSE06's step from its k-point to the true top, and the gap of 2.0 eV is HSE06's by our DFT code.", "A carrier is widely spread in the hybrid. Such an electron's level is less sure.", "At each structure's end our DFT code searched for a lower electronic state, with the net spin free. The atoms were held in that search, so it can miss a state that is lower only once they have moved. For the states that count it found none more than 0.03 eV lower.", "With r²SCAN, VASP also relaxed the states that are stable or nearly so in a larger supercell, of 120 atoms whose images lie 12.7 Å apart, and corrected them likewise. That changed their energies by +0.03 eV at +1. HSE06 wasn't run in that cell, and its energies at those charges are given the same changes. Any other charge takes the change of the nearest one that was repeated.", "As the Fermi level rises through the gap, the defect's charge goes from +1 to 0. (+1/0) lies 1.69 eV above the valence-band top and 0.34 eV below the conduction-band bottom. No negative state was found to be stable in the gap.", "Counting from the valence-band top, the study from r²SCAN's energies, in the same gap, has (+1/0) shallow, about 0.15 eV from the conduction-band bottom by a hydrogen-like model.", "At a charge of +1, it has 4 O at 2.19 to 2.43 Å, where Cu had 2 O at 1.84 Å, and lies 1.0 Å off the site, and one Cu atom has moved 0.9 Å away from the defect's site. At a charge of 0, with one unpaired electron and 44% of the atoms' spin on four Cu, it has 4 O at 2.18 to 2.38 Å, where Cu had 2 O at 1.84 Å, and lies 1.0 Å off the site, and one Cu atom has moved 0.9 Å away from the defect's site.", "At a charge of −1 it can rearrange, but the best such structure that was found misses being stable by 0.76 eV where it comes nearest: it has 2 O at 2.15 Å, where Cu had 2 O at 1.84 Å.", "The defect's own relaxation in HSE06 gained 0.08 eV at +1, 0.12 eV at 0 and 0.06 eV at −1. At a charge of 0 a carrier has a wide orbital, which in so small a cell gains up to 0.19 eV too much by exchange with itself, so it may be bound that much less.", "The following capture's numbers are only for information, and aren't settled, since a carrier has a wide orbital, which so small a cell confines. At a charge of 0 the defect can capture a hole from the valence-band top, which frees 1.69 eV. The atoms then move, by 2.2 amu^½ Å in mass-weighted distance, and give 0.15 eV to phonons, so the emission peaks at 1.54 eV. By the forces that set off that motion, the phonons' mean energy is 50 meV, and so the Huang–Rhys factor is 3.0. That makes the band 0.20 eV wide at half its height in the cold, and 0.23 eV at 300 K. The two states' parabolas cross 4.0 eV up, which is the classical barrier to capture without light. Any error in HSE06's gap passes into these energies."], "on DD-RSH-CAM": ["Our DFT code then relaxed the perfect cell and four of the defect's structures in DD-RSH-CAM, on the same lattice. The perfect cell's atoms moved by up to 0.01 Å, which gained 0.01 eV, and the defect's structures were given the same moves beforehand. The valence-band top is the perfect cell's highest level, moved by DD-RSH-CAM's step from its k-point to the true top, and the gap of 2.3 eV is DD-RSH-CAM's by our DFT code. DD-RSH-CAM's share of exact exchange falls from 100% at short range to 12% at long range, which is the inverse of the crystal's electronic permittivity, and is half way between at 0.3 Å. In our tests DD-RSH-CAM gives Cu₂O its measured gap, but makes those of CuCl, CuBr and CuI 0.5 to 0.8 eV too wide.", "A carrier that is widely spread in r²SCAN isn't shown to be localised in the hybrid. Such an electron's level is less sure.", "At each structure's end our DFT code searched for a lower electronic state, with the net spin held, since that search didn't finish in the perfect cell. The atoms were held in that search, so it can miss a state that is lower only once they have moved. For the states that count it found none more than 0.03 eV lower.", "With r²SCAN, VASP also relaxed the states that are stable or nearly so in a larger supercell, of 120 atoms whose images lie 12.7 Å apart, and corrected them likewise. That changed their energies by +0.03 eV at +1. DD-RSH-CAM wasn't run in that cell, and its energies at those charges are given the same changes. Any other charge takes the change of the nearest one that was repeated.", "As the Fermi level rises through the gap, the defect's charge goes from +1 to 0. (+1/0) lies 1.83 eV above the valence-band top and 0.52 eV below the conduction-band bottom. No negative state was found to be stable in the gap.", "Counting from the valence-band top, the study from r²SCAN's energies, in HSE06's gap of 2.0 eV, has (+1/0) shallow, about 0.15 eV from the conduction-band bottom by a hydrogen-like model.", "At a charge of +1, it has 4 O at 2.18 to 2.42 Å, where Cu had 2 O at 1.84 Å, and lies 1.0 Å off the site, and one Cu atom has moved 0.9 Å away from the defect's site. At a charge of 0, with one unpaired electron, it has 4 O at 2.18 to 2.37 Å, where Cu had 2 O at 1.84 Å, and lies 1.0 Å off the site, and one Cu atom has moved 0.9 Å away from the defect's site.", "The defect's own relaxation in DD-RSH-CAM gained 0.16 eV at +1, 0.23 eV at 0 and 0.09 eV at −1.", "The following capture's numbers are only for information, and aren't settled, since a carrier has a wide orbital, which so small a cell confines. At a charge of 0 the defect can capture a hole from the valence-band top, which frees 1.83 eV. The atoms then move, by 2.3 amu^½ Å in mass-weighted distance, and give 0.18 eV to phonons, so the emission peaks at 1.64 eV. By the forces that set off that motion, the phonons' mean energy is 50 meV, and so the Huang–Rhys factor is 3.7. That makes the band 0.23 eV wide at half its height in the cold, and 0.26 eV at 300 K. The two states' parabolas cross 3.6 eV up, which is the classical barrier to capture without light. Any error in DD-RSH-CAM's gap passes into these energies."]}, "run_times": ["HSE06 single point, with a search for lower states, in our DFT code, 2 runs (54 atoms): 167 to 329 s each on 8 vCPUs (AMD EPYC, Intel Xeon).", "HSE06 relaxation, with a search for lower states, in our DFT code, 5 runs (54 atoms): 165 to 1,145 s each on 8 vCPUs (AMD EPYC, Intel Xeon).", "HSE06 band edges of the host in our DFT code (6 atoms): 7 s on 16 vCPUs (AMD EPYC).", "DD-RSH-CAM single point, with a search for lower states, in our DFT code, 2 runs (54 atoms): 235 to 2,139 s each on 8 vCPUs (AMD EPYC, Intel Xeon).", "DD-RSH-CAM relaxation, with a search for lower states, in our DFT code, 5 runs (54 atoms): 234 to 3,873 s each on 8 vCPUs (AMD EPYC).", "DD-RSH-CAM band edges of the host in our DFT code (6 atoms): 8 s on 16 vCPUs (AMD EPYC).", "HSE06 single point of a reference in our DFT code, 2 runs (1 atoms): 13 to 38 s each on 8 vCPUs (AMD EPYC).", "r²SCAN single point, with a search for lower states, in our DFT code, 2 runs (54 atoms): 39 to 105 s each on 8 vCPUs (AMD EPYC, Intel Xeon).", "r²SCAN single point of a reference in our DFT code, 2 runs (1 atoms): 3 to 4 s each on 8 vCPUs (AMD EPYC)."]}